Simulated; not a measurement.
{"formula": "Y3Au4Sn2Si2", "space_group": "Immm", "property": "optical response and colour of a metal", "method": {"name": "r²SCAN", "program": "dft", "known_error": "In our tests on 21 metals, its reflectance near 633 nm missed the measured one by 4 percentage points in the median, but by 19 to 28 in copper, TiN and AuAl₂, and in an earlier test by 38 in VN."}, "notes": ["The spectrum is that of independent particles, without local fields or spin–orbit coupling. The free electrons' damping isn't calculated, but taken as 0.1 eV. The transitions between bands are smeared by 0.1 eV, and their lifetimes, which would smooth peaks and dips, are left out.", "A reflectance is a flat surface's at normal incidence, and the colour is that of its mirror reflection in daylight. They and ε are means over polarisations. The film is free-standing and has that mean ε, and the sunlight is AM1.5G. The sphere is far smaller than the wavelength, and a value for a range is a mean over photon energy.", "r²SCAN puts the filled d bands of Au too high, so any transitions from them begin too low, in a true metal by some tenths of an eV.", "The lowest plasmon is taken as the first energy at which ε₁ rises through zero with an ε₂ under 2, or under 5 if that zero is sharp. The strongest peak of energy loss can lie far higher. Over 8 eV ε₁ often grazes zero, so the plasmon can be many eV wide, and another zero could have counted. Its energy hasn't been tested against measurement."], "structure": {"cell": {"a": 4.413, "b": 7.042, "c": 14.958}, "sites": [["Y", "2a", 0, 0, 0], ["Y", "4j", 0.5, 0, 0.3792], ["Au", "8l", 0, 0.3004, 0.3501], ["Sn", "4i", 0, 0, 0.2204], ["Si", "4h", 0, 0.1705, 0.5]], "relaxed_in": "r²SCAN", "starting_structure": "a calculated one from the Open Quantum Materials Database"}, "values": {"unscreened_plasma_energy_of_free_electrons_eV": 2.75, "least_unscreened_plasma_energy_over_polarisations_eV": 1.83, "polarisation_of_plasmon_and_onset": "along a", "lowest_plasmon_eV": 13.62, "interband_onset_eV": null, "reflectance_percent": {"450 nm": 50, "550 nm": 52, "633 nm": 54, "650 nm": 54}, "permittivity_at_633_nm": {"ε1": 3.1, "ε2": 24}, "interband_ε2": {"0.5 eV": 35, "0.75 eV": 31, "1 eV": 34, "1.25 eV": 29, "1.5 eV": 26, "2 eV": 23, "3 eV": 17, "5 eV": 6.9}, "colour_CIELAB": {"L*": 77, "a*": 1, "b*": 2, "C*": 2}, "sunlight_absorbed_by_an_opaque_piece_percent": 45, "daylight_through_a_10_nm_film_percent": 22, "width_of_hyperbolic_range_eV": 0.09, "absorption_of_a_small_sphere_in_water_um2_per_um3": {"400 to 700 nm": 13, "700 to 1350 nm": 4.7}, "mean_interband_ε2_from_800_to_2500_nm": 30}, "ground_state": {"method": "r²SCAN", "program": "dft", "energy_above_hull_meV_per_atom": 39, "magnetic_order": "none"}, "notes_on_the_results": {"notes": ["The free electrons' plasma energy is 2.75 eV (4.0 along a, 1.8 along b and 1.9 along c). The plasmon is given for light polarised along a, where the crystal conducts best. That polarisation's ε₁ first rises through zero at 0.94 eV, but with an ε₂ of 24 that is too damped to count as a plasmon. The lowest zero that is sharp, or has little loss, is the plasmon at 13.62 eV.", "For light polarised along a, the ε₂ of the transitions between bands is already over 1 at 0.3 eV, the lowest energy that is looked at, so no onset is given. A clear window, in which it stays under 1 just above the plasmon, is looked for only where the plasmon lies under 5 eV.", "At 633 nm, depending on the polarisation, it reflects 50% along a, 56% along b and 57% along c, a contrast of 8 points by the unrounded values.", "The absorption of a small sphere of it in water has no strong, clear peak between 0.5 and 5 eV, but rises to 75 μm² per μm³ by 5 eV. The sphere's plasmon needs ε₁ near −3.5 and a small ε₂.", "From 0.49 eV to 0.58 eV the crystal is hyperbolic: ε₁ is negative for one polarisation and positive for another, and in both larger in size than ε₂. The loss matters least at 0.52 eV, where ε is −49 + 48i along a, 15 + 36i along b and 34 + 32i along c. Its lower end is set by the positive ε₁, and just beyond it ε is 31 + 32i along c. Its upper end is set by the negative ε₁, and just beyond it ε is −36 + 36i along a."]}, "run_times": {"this_property": ["r²SCAN single point with independent-particle optics (11 atoms, 240 k-points, 60-point k-mesh for the optics, 155 bands, k·p interpolation between the k-points): 95 s on 4 vCPUs (AMD EPYC)."]}}